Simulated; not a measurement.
{"formula": "Hf4PdAu", "space_group": "P4/mmm", "property": "electric field gradients and quadrupole couplings", "method": {"name": "r²SCAN", "program": "our DFT code", "known_error": "These runs use's own PAW data, which differ from the ground state's."}, "notes": ["The gradients are for atoms at rest. Vzz is the tensor's principal value of largest size. A coupling is the size of eQVzz/h, for the isotope's tabulated quadrupole moment Q (Stone, IAEA, INDC(NDS)-0833, 2021). A site's number counts its element's sites in the structure's order.", "Spin–orbit coupling is left out, which can move the gradients at and beside Hf and Au. In our tests it moved some heavy elements' by next to nothing, and Bi's in Bi₂Se₃ by over half."], "caution": "Some of these results are doubtful; see the notes after them.", "values": {"sites": {"Hf1": {"Vzz_1e21_V_per_m2": 5.84, "asymmetry": 0.0, "isotope": "177Hf", "quadrupole_coupling_size_MHz": 476, "highest_NQR_line_MHz": 102}, "Hf2": {"Vzz_1e21_V_per_m2": 4.29, "asymmetry": 0.0, "isotope": "177Hf", "quadrupole_coupling_size_MHz": 350, "highest_NQR_line_MHz": 74.9}, "Pd": {"Vzz_1e21_V_per_m2": -6.39, "asymmetry": 0.0, "isotope": "105Pd", "quadrupole_coupling_size_MHz": 102, "highest_NQR_line_MHz": 30.6}, "Au": {"Vzz_1e21_V_per_m2": -22.2, "asymmetry": 0.0, "Vzz_axis": "along c", "isotope": "197Au", "quadrupole_coupling_size_MHz": 293, "highest_NQR_line_MHz": 147}}}, "structure": {"cell": {"a": 3.247, "c": 11.259}, "sites": [["Hf", "2g", 0, 0, 0.3338], ["Hf", "2h", 0.5, 0.5, 0.1538], ["Pd", "1a", 0, 0, 0], ["Au", "1d", 0.5, 0.5, 0.5]], "relaxed_in": "r²SCAN", "starting_structure": "a calculated one from the Alexandria database"}, "ground_state": {"method": "r²SCAN", "program": "our DFT code", "energy_above_hull_meV_per_atom": 2, "magnetic_order": "none"}, "notes_on_the_results": {"notes": ["By Löwdin's projections in our DFT code, Au's d orbitals hold 9.54 electrons, and dxy + dx²−y² − (dxz + dyz)/2 − dz² is 0.00, with z along the axis of Vzz. These counts move charge from anions to cations, so they compare only between sites with like neighbours, and to about 0.03 electron. A positive imbalance makes Vzz more positive, but uneven p orbitals, which aren't counted, often outweigh it.", "The gradient at Pd is what is left of large parts that cancel. In our repeats of gradients over 0.3 × 10²¹ V/m² that passed our other checks, our DFT code's and VASP's sizes differed by over a quarter at 3 of 36 sites of Pd.", "The gradient at Au is less sure than the known error says. Those of linear gold(I) were 11 to 38% too small, and those of square-planar gold(III) up to 1.9 mm/s off, most of all where the measured one is near zero.", "At Hf1, Hf2 and Pd, a coarser mesh of k-points may change the gradient by up to a quarter, or by 0.04 × 10²¹ V/m² where it is small."]}, "run_times": {"this_property": ["Our DFT code, r²SCAN single point with electric field gradients (6 atoms, 3,240 k-points): 82 s on 4 vCPUs (Intel Xeon).", "Our DFT code, r²SCAN single point with electric field gradients on a coarser k-mesh as a check (6 atoms, 1,568 k-points): 30 s on 4 vCPUs (Intel Xeon).", "Our DFT code, r²SCAN single point (6 atoms, 726 k-points): 27 s on 4 vCPUs (AMD EPYC).", "Together these used 9.3 vCPU-minutes."]}}